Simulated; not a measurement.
{"formula": "Ni4Ta2O9", "space_group": "P-3c1", "property": "lattice thermal conductivity", "of": {"temperature_K": 600}, "method": {"name": "the phonons' Boltzmann equation with three-phonon, four-phonon and isotope scattering but none by spins, and wave-like tunnelling between branches, on forces from r²SCAN+U", "program": "The DFT code, phono3py 4.13 and FourPhonon 1.3, with our own scripts for the force constants", "known_error": "In our test of r²SCAN near 300 K on 7 crystals with such strongly damped phonons, it was typically a factor of 1.4 from the measured value, and mostly too low. None of those was a metal or a magnet, or held hydrogen."}, "notes": ["The crystal is taken as perfectly ordered, and any mixing of its elements on one kind of site, as in a solid solution, would usually lower the conductivity, and greatly if their masses differ widely.", "The conductivity is a mean over directions, for the perfect lattice as it is at 0 K, whether or not that survives to this temperature.", "The force constants were fitted to the forces in 48 randomly displaced supercells, with Born charges found by perturbation theory with PBEsol+U, on the crystal as relaxed in that, with a U of 6.2 eV on Ni.", "The forces are those of the antiferromagnetic state that was calculated, at 0 K. Heat that the spins carry is left out, and so is their scattering of phonons. That scattering would lower the lattice's part, above all where the spins are disordered. In our test at 300 K, MnF₂, MnO and MnTe, and NiO and Fe₂O₃ with a U, came out at 0.7 to 1.4 times their measured conductivities, but Cr₂O₃ at 3.4 times.", "The strongest bonds set the cubic forces' share, which says little of a loosely held atom.", "The carriers' medians are weighted by the heat that each mode carries, and that of the free path needn't be the product of the other two. These medians follow whichever modes still carry the heat, so more scattering can raise them.", "Branches are counted from the lowest at each wavevector.", "The phonons' mesh has 147 wavevectors, and a listed mode's share of the heat is that of all its equivalent wavevectors together. The modes nearest Γ also stand for the longer waves that the mesh misses, so their shares, and those of the lowest frequencies, depend on the mesh.", "Tunnelling between branches is in the conductivity, and is left out of the shares of the heat and of the medians.", "An element's sites are numbered in the order in which the structure lists them.", "The heat capacity and the diffusivity too are the vibrations' alone.", "Wavevectors q are in the reciprocal axes of the conventional cell.", "The values leave out spin–orbit coupling.", "The remaining notes are on the crystal's structure and ground state.", "In our tests on oxides of divalent Mn or Ni, the gap in r²SCAN with a U was mostly too narrow, by up to 1.8 eV.", "r²SCAN+U can choose the wrong magnetic order, or give one to a crystal that really has none."], "caution": "Some of these results are doubtful; see the notes after them.", "values": {"conductivity_W_per_m_K": 4.0, "conductivity_by_axis_W_per_m_K": {"a": 4.0, "b": 4.0, "c": 3.8}, "isotopically_pure_conductivity_W_per_m_K": 4.0, "conductivity_in_100_nm_grains_W_per_m_K": 2.9, "conductivity_by_axis_within_one_100_nm_grain_W_per_m_K": {"a": 3.0, "b": 3.0, "c": 2.5}, "frequency_below_which_heat_is_carried_in_100_nm_grains_cm-1": {"50%": 66, "90%": 185}, "percent_of_heat_by_the_lowest_three_branches_in_100_nm_grains": 54, "lattice_thermal_diffusivity_mm2_per_s": 1.1, "isochoric_heat_capacity_MJ_per_m3_K": 3.63, "heat_carriers": {"median_free_path_nm": 35, "median_speed_km_per_s": 3.1, "median_lifetime_ps": 8.5, "percent_of_heat_capacity_that_carries_half_the_heat": 0.34}, "frequency_below_which_heat_is_carried_cm-1": {"50%": 59, "90%": 124}, "percent_of_heat_by_frequency_cm-1": {"0 to 50": 44, "50 to 75": 23, "75 to 100": 16, "100 to 125": 7, "125 to 150": 1, "150 to 175": 1, "175 to 200": 2, "200 to 225": 1, "over 225": 4}, "percent_of_heat_by_branch": {"1": 16, "2": 30, "3": 13, "4": 7, "5": 16, "6": 1, "7 to 90": 17}, "modes_that_carry_the_most_heat": [{"branch": 5, "at": "q = (0, 0, 1/3)", "equivalent_wavevectors": 2, "frequency_cm-1": 49, "speed_km_per_s": 6.1, "lifetime_ps": 30, "percent_of_heat": 9.2}, {"branch": 3, "at": "q = (1/7, 0, 0)", "equivalent_wavevectors": 6, "frequency_cm-1": 66, "speed_km_per_s": 5.6, "lifetime_ps": 8.8, "percent_of_heat": 8.8}, {"branch": 2, "at": "q = (1/7, 0, 0)", "equivalent_wavevectors": 6, "frequency_cm-1": 34, "speed_km_per_s": 3.1, "lifetime_ps": 28, "percent_of_heat": 8.5}, {"branch": 2, "at": "q = (0, 1/7, 1/3)", "equivalent_wavevectors": 6, "frequency_cm-1": 44, "speed_km_per_s": 3.1, "lifetime_ps": 33, "percent_of_heat": 8.0}, {"branch": 2, "at": "q = (1/7, 0, 1/3)", "equivalent_wavevectors": 6, "frequency_cm-1": 43, "speed_km_per_s": 3.1, "lifetime_ps": 19, "percent_of_heat": 4.8}, {"branch": 1, "at": "q = (0, 1/7, 1/3)", "equivalent_wavevectors": 6, "frequency_cm-1": 42, "speed_km_per_s": 3.0, "lifetime_ps": 19, "percent_of_heat": 4.6}, {"branch": 5, "at": "q = (1/7, 0, 1/3)", "equivalent_wavevectors": 6, "frequency_cm-1": 80, "speed_km_per_s": 5.4, "lifetime_ps": 5.3, "percent_of_heat": 3.9}, {"branch": 1, "at": "q = (1/7, 0, 0)", "equivalent_wavevectors": 6, "frequency_cm-1": 33, "speed_km_per_s": 3.0, "lifetime_ps": 12, "percent_of_heat": 3.5}], "heat_capacity_weighted_anharmonic_linewidth_percent_of_frequency": 4.9, "cubic_forces_at_classical_thermal_displacements_percent_of_harmonic": 23, "four_phonon_percent_of_heat_carrying_phonons_scattering": 8, "tunnelling_percent_of_conductivity": 16}, "structure": {"cell": {"a": 5.105, "c": 14.093}, "sites": [["Ni", "4d", "1/3", "2/3", 0.0121], ["Ni", "4d", "1/3", "2/3", 0.3139], ["Ta", "4c", 0, 0, 0.1433], ["O", "6f", 0.2907, 0, 0.25], ["O", "12g", 0.0228, 0.3458, 0.9161]], "relaxed_in": "r²SCAN+U (U = 2.4 eV on Ni)", "starting_structure": "a calculated one from the Alexandria database"}, "ground_state": {"method": "r²SCAN+U", "program": "dft", "energy_above_hull_meV_per_atom": 17, "magnetic_order": "antiferromagnetic"}, "notes_on_the_results": {"notes": ["The conductivity would be 8% higher without four-phonon scattering, and unchanged in the relaxation-time approximation.", "Our own correction for the longest sound waves, which phono3py's mesh samples poorly, gives 19% of the conductivity.", "The grains' walls are taken to scatter every phonon. The conductivity in grains includes 0.63 W/(m K) of tunnelling, which was calculated again with the walls' scattering added to the modes' widths. The values by axis within one grain include tunnelling.", "Tunnelling isn't calculated again for the mean values without four-phonon scattering and with one isotope of each element, but is held at 0.63 W/(m K).", "By the fitted force constants, the lowest optical mode at Γ is 63 cm⁻¹, moving the atoms mostly perpendicular to c, with 62% of its kinetic energy on Ta, 26% on Ni (23% on Ni1) and 12% on O (12% on O2); and the lowest mode of the waves that double the cell, at A, is 35 cm⁻¹, moving the atoms mostly perpendicular to c, with 52% of its kinetic energy on Ta, 30% on Ni (16% on Ni1 and 14% on Ni2) and 18% on O (12% on O2). Under 40 cm⁻¹ the fit can be off by tens of cm⁻¹, and can hide a weak instability. A mode can be low because its atoms are heavy, so these shares needn't show which atom is held most loosely.", "At 600 K its phonons are strongly damped. Heat then also shifts their frequencies, which is left out, and can change the value by a third or more.", "A separate calculation of its harmonic spectrum, by frozen waves, found no imaginary mode at its own wavevectors."]}, "run_times": {"this_property": ["Drawing of randomly displaced supercells: 2 s on 4 vCPUs (AMD EPYC).", "r²SCAN+U single point, 52 runs (spin-polarised): from 21 s (90 atoms, 3 k-points) to 2.4 min (150 atoms, 2×2×2 k-mesh) on 16 vCPUs (AMD EPYC), summing to 42 min.", "PBEsol+U single point (30 atoms, 36 k-points, spin-polarised): 23 s on 4 vCPUs (AMD EPYC).", "PBEsol+U single point (30 atoms, 144 k-points, spin-polarised): 21 s on 16 vCPUs (AMD EPYC).", "PBEsol+U relaxation (30 atoms, 36 k-points, spin-polarised, 6 steps): 22 s on 16 vCPUs (AMD EPYC).", "PBEsol+U single point with band energies, 3 runs (30 atoms, 144 k-points, spin-polarised): from 33 s (bands at 25 k-points) to 42 s (bands at 49 k-points) on 16 vCPUs (AMD EPYC), summing to 1.9 min.", "PBEsol+U DFPT permittivity and Born charges with their ground state (30 atoms, 36 k-points, further k-points of its own for the field's response, spin-polarised): 56 s on 16 vCPUs (AMD EPYC).", "phono3py and FourPhonon, phonon Boltzmann transport with three-phonon scattering and randomly sampled four-phonon processes, after a fit of force constants to given forces (30 atoms, 147 three-phonon q-points): 5.0 min on 16 vCPUs (AMD EPYC).", "Together these used 14 vCPU-hours."]}}